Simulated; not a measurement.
{"formula": "PaO2Cl", "space_group": "Cmcm", "property": "band gap", "method": {"name": "HSE06, without phonons or spin–orbit coupling, but for the values that name the coupling", "program": "dft", "known_error": "In our three tests on gaps that end in an empty f level, HSE06 without spin–orbit coupling lay 0 to 1.1 eV above the measured optical gap."}, "notes": ["HSE06's band edges were sought on its k-mesh, at points where the ground state's bands lie at or near their edges, and where its own levels pointed to a narrower gap. So a place that symmetry doesn't fix is usually taken from those bands, and is only rough.", "The change that spin–orbit coupling makes to the gap is from HSE06 made self-consistent with it.", "Coordinates of k are in the reciprocal axes of the conventional cell.", "The remaining notes are on the crystal's structure and ground state.", "Few compounds of Pa have been made, so a missing competing phase is likelier than usual."], "values": {"band_gap_eV": 4.36, "gap_type": "indirect", "valence_top_at": "Γ", "conduction_bottom_at": "zone-boundary point k = (0.5, 0.5, 0)", "least_direct_gap_eV": 4.41, "least_direct_gap_at": "near k = (0.33, 0, 0)", "band_gap_with_spin_orbit_eV": 3.91, "least_direct_gap_with_spin_orbit_eV": 4.09}, "structure": {"cell": {"a": 4.166, "b": 18.718, "c": 4.006}, "sites": [["Pa", "4c", 0, 0.0855, 0.25], ["O", "4c", 0, 0.5863, 0.25], ["O", "4c", 0, 0.962, 0.25], ["Cl", "4c", 0, 0.8076, 0.25]], "relaxed_in": "r²SCAN+rVV10", "starting_structure": "a guess, made by putting other elements into another crystal's structure, and relaxing or resizing it with learned potentials"}, "ground_state": {"method": "r²SCAN+rVV10", "program": "dft", "energy_above_hull_meV_per_atom": 0, "band_gap_eV": 2.95, "band_gap_with_spin_orbit_eV": 2.49, "magnetic_order": "none"}, "run_times": {"this_property": ["HSE06 single point with band energies, 2 runs (8 atoms): 22 s (20 k-points, bands at 3 k-points) and 61 s (60 k-points, bands at 6 k-points) on 16 vCPUs (AMD EPYC).", "HSE06+SOC single point with band energies (8 atoms, 20 k-points, bands at 3 k-points): 91 s on 16 vCPUs (AMD EPYC).", "Together these used 46 vCPU-minutes."]}}